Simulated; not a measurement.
{"formula": "Sc2V4Ga3N3", "space_group": "C2/c", "property": "magnetic ground state among collinear orders", "method": {"name": "r²SCAN", "program": "dft", "known_error": "On metals of V to Ni other than oxides and halides in our tests, it told rightly whether a magnet has a net moment or is an antiferromagnet in 82 of 96, made strong magnets' net moments 14% too large on average, and gave moments to 13 of 22 that have no magnetic order. Its competing phases and elements may have used any of our builds. Put on one zero, their energies agreed within 0.13 meV per atom in nine of ten, but about one magnetic run in fifty ended in another state."}, "notes": ["The moments are spins alone, and a site's is that within a sphere whose radius is about 0.4 of its atom's shortest bond.", "A label such as V1 counts that element's sites, in the structure's order.", "Plain r²SCAN's moments in the antiferromagnetic metals that we tested were about right where the measured ones are large, but 1 to 2 μB too high where those are about 2 μB or less. Plain r²SCAN also gives moments, small or large, to many metals that have no magnetic order."], "caution": "Some of these results are doubtful; see the notes after them.", "structure": {"cell": {"a": 9.073, "b": 5.262, "c": 13.145, "beta": 103.28}, "sites": [["Sc", "8f", 0.0437, 0.0801, 0.8915], ["V", "8f", 0.109, 0.4154, 0.075], ["V", "8f", 0.2256, 0.4192, 0.4247], ["Ga", "4e", 0, 0.459, 0.25], ["Ga", "8f", 0.2304, 0.1479, 0.2506], ["N", "4c", 0.25, 0.25, 0], ["N", "8f", 0.0818, 0.2448, 0.4998]], "relaxed_in": "r²SCAN", "starting_structure": "a calculated one from the Open Quantum Materials Database"}, "values": {"magnetic_order": "antiferromagnetic", "kind_of_order_is_decided_in_this_method": true, "net_moment_μB_per_formula_unit": 0.0, "site_moments_μB": {"Sc": [0.07, -0.07], "V1": [0.82, -0.82], "V2": [0.83, -0.83]}, "list_of_orders": [{"order": "the ground state's order (spins opposed in all of the V1–V2 pairs at 2.51 Å, all of the V1–V1 pairs at 2.54 Å, all at 3.93 Å, all of the V2–V2 pairs at 3.94 Å, all of the V1–V2 pairs at 3.98 Å and none at 4.50 Å)", "energy_meV_per_magnetic_atom": -21}, {"order": "spins opposed in all of the V1–V2 pairs at 2.51 Å, all of the V1–V1 pairs at 2.54 Å, all at 3.93 Å, all of the V2–V2 pairs at 3.94 Å, all of the V1–V2 pairs at 3.98 Å and all at 4.50 Å (0.7 μB on V)", "energy_meV_per_magnetic_atom": -16.7}, {"order": "spins opposed in all of the V1–V2 pairs at 2.51 Å, none of the V1–V1 pairs at 2.54 Å, all at 3.93 Å, all of the V2–V2 pairs at 3.94 Å, none of the V1–V2 pairs at 3.98 Å and all at 4.50 Å (0.4 μB on V)", "energy_meV_per_magnetic_atom": -3.5}, {"order": "no moments", "energy_meV_per_magnetic_atom": 0}]}, "ground_state": {"method": "r²SCAN", "program": "dft", "energy_above_hull_meV_per_atom": 25}, "notes_on_the_results": {"notes": ["By their coarse meshes of k-points, the list's energies can be several meV off.", "Spins are opposed in all of the V1–V2 pairs at 2.60 Å and in all of the V1–V1 pairs at 2.61 Å. The spins form (001) layers 1.9 to 4.5 Å apart, two up and two down. The pairs that N bridges at over 140° are V–N–V at 3.98 Å (180°) and 3.99 Å (179°), all opposed. Only some starts reach its moments, and DFT often gives such a metal moments that the real one lacks, so this one's may not be real.", "This is the lowest state found from 55 collinear starts. The list's distances and energies, per V, are from rougher runs with fewer k-points, on the structure relaxed from parallel spins. With the two compared states relaxed and with the full k-points, this state lies 31 meV per V below the state without moments. The list leaves out further states, from −3.4 up."]}}